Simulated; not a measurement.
{"formula": "Tl2AgSbSe4", "space_group": "C2", "property": "Mössbauer parameters", "of": {"nucleus": "121Sb"}, "method": {"name": "r²SCAN+rVV10", "program": "dft", "known_error": "In our tests its isomer shifts missed 16 measured ones by 0.5 mm/s on average, and its quadrupole couplings missed 83 measured ones of various elements, three of them Sb's, by 10% in the median."}, "notes": ["The parameters are for atoms at rest. Velocities are for the γ ray of 37.13 keV. The coupling is eQVzz, for the ground level's tabulated quadrupole moment Q of −543 mb (Stone, IAEA, INDC(NDS)-0833, 2021).", "The isomer shift is against InSb, from the density at the nucleus by a straight line that is fitted to the measured shifts of 16 sites. In our tests that line put InSb itself at +0.47 mm/s, and not at zero. How well it ranks similar crystals hasn't been tested.", "Spin–orbit coupling is left out, which can move the gradients at and beside Tl and Sb. In our tests it moved some heavy elements' by next to nothing, and Bi's in Bi₂Se₃ by over half.", "The remaining notes are on the crystal's structure and ground state.", "r²SCAN+rVV10 puts Cu's and Ag's filled d levels too high, so such a compound's gap is typically 0.6 to 1.1 eV too narrow, and can close."], "values": {"sites": {"Sb": {"isomer_shift_mm_per_s": 0.86, "quadrupole_coupling_mm_per_s": -0.28, "Vzz_1e21_V_per_m2": 0.64, "asymmetry": 0.57, "Vzz_axis": "along b"}}}, "structure": {"cell": {"a": 10.385, "b": 8.119, "c": 7.35, "beta": 130.97}, "sites": [["Tl", "2a", 0, 0, 0], ["Tl", "2b", 0, 0.1115, 0.5], ["Ag", "2a", 0, 0.406, 0], ["Sb", "2b", 0, 0.616, 0.5], ["Se", "4c", 0.1741, 0.4351, 0.4537], ["Se", "4c", 0.1948, 0.7792, 0.8812]], "relaxed_in": "r²SCAN+rVV10", "starting_structure": "a calculated one from the Alexandria database"}, "ground_state": {"method": "r²SCAN+rVV10", "program": "dft", "energy_above_hull_meV_per_atom": 41, "magnetic_order": "none"}, "notes_on_the_results": {"notes": ["By Löwdin's projections, Sb's valence shell holds 1.46 s and 2.61 p electrons, of which the p orbital along the axis of Vzz holds 0.87 electrons, and the two across it 0.87 each on average. These counts move charge from anions to cations, so they compare only between sites with like neighbours, and to about 0.03 electron. In our tests an imbalance of under 0.2 electron followed the gradient poorly. In a few test crystals an s electron was worth about −19 mm/s of shift, and a p electron +1."]}, "run_times": {"this_property": ["r²SCAN+rVV10 single point with electric field gradients (8 atoms, 180 k-points): 86 s on 4 vCPUs (Intel Xeon).", "r²SCAN+rVV10 single point (8 atoms, 180 k-points): 2.1 min on 4 vCPUs (Intel Xeon).", "Together these used 14 vCPU-minutes."]}}